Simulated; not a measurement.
{"material": "A free film of polar orthorhombic (Pca2₁) ZrO2 with (001) faces, 6 layers of cations thick, in a 1×2 cell, at its crystal's own lattice, with 2 × (OH⁻ added on the polarisation's positive face and H⁺ added on its negative one) in the cell, doped with 1 × (1 Ba for Zr and 1 O vacancy) in the cell", "series": ["A free film of polar orthorhombic (Pca2₁) ZrO2 with (001) faces, 6 layers of cations thick, in a 1×2 cell, at its crystal's own lattice, with 2 × (OH⁻ added on the polarisation's positive face and H⁺ added on its negative one) in the cell, doped with 1 × (a dopant's neutral group) in the cell. What changes is the dopant.", "A free film of a compound in the phase polar orthorhombic (Pca2₁) with (001) faces, 6 layers of cations thick, in a 1×2 cell, at its crystal's own lattice, with 2 × (OH⁻ added on the polarisation's positive face and H⁺ added on its negative one) in the cell, doped with 1 × (1 Ba for the host's cation and 1 O vacancy) in the cell. What changes is the compound.", "A free film of ZrO2, 6 layers of cations thick, with 4 in each, at its crystal's own lattice, doped with 1 × (1 Ba for Zr and 1 O vacancy) in the cell. What changes is the phase and its face."], "method": "Plane-wave PAW DFT in VASP 6.6.1, with static nuclei and a 600 eV cutoff, on a neutral periodic film of Zr23BaO49H4 with 14 Å of vacuum and a dipole correction. It was cut from the crystal's r²SCAN+rVV10 structure (indexed on a cell of 5.273, 5.062 and 5.085 Å at 90.0°, 90.0° and 90.0°), with a face of 5.062 × 10.546 Å at 90.0°. Energies are on a 2×1 k-mesh that is shifted off Γ. Levels are on a 2×1 one with Γ, which can miss a band's edge, and so are HSE06's energies, as differences from r²SCAN+rVV10's. One-shot HSE06 is HSE06's energy and levels on r²SCAN+rVV10's orbitals, without self-consistency. There is no vibrational energy, substrate or electrode. The cell has 24 cation sites, 4 in each layer, so the dopants aren't dilute. At each depth the learned potential PET-MAD, with an electrostatic term of ours, searched their sites and surroundings, from the undoped film's r²SCAN+rVV10 structure. The dopants stay in the named layers of cations, or for an anion beside them, and anything that only balances their charge may lie about a layer further. The middle is only 2 layers under a face's, so it isn't the bulk. It is both central layers, which dopants may share, so the sign of the vacuum's step there can depend on which the search took. The faces' water and hydroxyls start as in the undoped film. Their protons may move, and their O may be replaced or taken, but they weren't otherwise searched again. A vacancy is the undoped film's site that ends empty, so one at an adsorbed water's or hydroxyl's place means that this has filled the vacancy in the lattice. r²SCAN+rVV10 relaxed the lowest few, with every atom free and steps from PET-MAD, and the other functionals' values are single points on the lowest that keeps the phase, or failing that the lowest. For the solution energy the undoped film takes up 1 cation of rock-salt BaO and gives off 1 cation of monoclinic ZrO2. By our own mark, a doped film keeps its phase if the bonds of the half of its cations that lie furthest from the dopants are, as vectors, within 0.16 Å of the undoped film's on average.", "known_errors": ["r²SCAN+rVV10's segregation energies, against 4 estimated from annealed surfaces (Y in ZrO2 and Al2O3, Ca in MgO and Mg in Al2O3): 143% off on average (our mark is 50%), and 3 are too large in size; 4 of 4 have the right sign. This missed our marks. Their trends across dopants, and the solution energies, are unchecked.", "The crystals' ionisation energies in HSE06, one-shot or self-consistent, against 9 from photoemission on oxides and GaN: 7% off on average (our mark is 10%), and 3 are too large in size; the changes between them are 71% off (mark 50%), and 24 of 27 go the right way. This missed our marks.", "A search with twice the effort, from another seed, found a lower form, by over 0.05 eV a cell, in 3 of 35 of the dopants' depths that keep their phase. The largest gain was 1.05 eV a cell, or 70% of their mean solution energy.", "With hydrogen on the faces, the levels depend on which of several nearly tied arrangements is lowest. In 33 of our first 94 watered films with several forms, those within 0.1 eV of each other differed by over 0.5 eV in the vacuum's step, and by up to 1.9 eV, or 30% of an ionisation energy.", "In PBEsol, Quantum ESPRESSO's energies for each area differ from VASP's by 1.1% on average, in 82 of our bare films.", "On average over the 319 of our bare ZrO2 films that had both, one-shot HSE06 differs from self-consistent HSE06 by 0.2% in the energy for each area, +0.05 eV (+0.6%) in the ionisation energy and +0.12 eV (+2.4%) in the gap.", "A dopant's own empty level may be further off. One-shot gaps are wider than self-consistent ones by 10% in TiO2, 32% in CeO2, and within 5% of them in our other compounds that had both.", "A doped film often has several nearly tied forms, and which is lowest can change the vacuum's step by 1 eV, or as much as its whole size."], "doubts": ["Some of these results are doubtful; see the notes after them."], "thickness_at_the_crystal's_density_nm": 1.53, "the_polarisation's_positive_face": "bottom", "segregation_energy_eV_per_Ba": {"about": "The film's energy with the dopants there, over that with them in its middle.", "in the top layer": {"r²SCAN+rVV10": -2.472, "r²SCAN": -2.416, "PBEsol": -2.218, "LDA": -2.319, "one-shot HSE06": -2.363, "methods_agree_on_the_sign": "yes"}, "in the bottom layer": {"r²SCAN+rVV10": -2.207, "r²SCAN": -2.184, "PBEsol": -1.961, "LDA": -1.992, "one-shot HSE06": -2.108, "methods_agree_on_the_sign": "yes"}}, "about_the_edges": "Against the vacuum beside each face. The film's own edges are its last filled and first empty levels, wherever in the film they lie.", "the_undoped_film's_own_edges_eV": {"r²SCAN+rVV10": {"top": {"ionisation_energy": 5.89, "electron_affinity": 1.75}, "bottom": {"ionisation_energy": 6.8, "electron_affinity": 2.66}, "gap": 4.14}, "one-shot HSE06": {"top": {"ionisation_energy": 6.64, "electron_affinity": 1.3}, "bottom": {"ionisation_energy": 7.55, "electron_affinity": 2.22}, "gap": 5.34}}, "about_the_sites": "Coordinations are Hoppe's effective ones, with their weighted bond lengths, and charges are Bader's. A vacancy's place is the undoped film's O site that is left over when the others are paired with the doped film's anions. Those often move so that two or more sites share the vacancy, and another of them, a few Å away, could then as well have been given.", "with_the_dopants": {"in the top layer": {"search": "PET-MAD relaxed 974 starts, of which 0 left the phase, and r²SCAN+rVV10 relaxed 5. Of PET-MAD's starts, 8 came from the forms that like dopants or hosts take. The others ended +0.12, +0.20, +0.20 and +0.25 eV from this one.", "r²SCAN+rVV10_change_in_the_bonds_far_from_them_A": 0.01, "that_change_in_each_layer_from_the_top_A": [0.66, 0.31, 0.06, 0.02, 0.01, 0.0], "solution_energy_eV_per_Ba": {"r²SCAN+rVV10": -2.01, "r²SCAN": -2.008, "PBEsol": -2.012, "LDA": -2.153, "one-shot HSE06": -2.087, "methods_agree_on_the_sign": "yes"}, "change_from_the_undoped_film_in_the_top's_vacuum_over_the_bottom's_eV": {"r²SCAN+rVV10": 0.57, "r²SCAN": 0.57, "PBEsol": 0.55, "LDA": 0.58}, "the_film's_own_edges_eV": {"r²SCAN+rVV10": {"top": {"ionisation_energy": 6.35, "electron_affinity": 2.32}, "bottom": {"ionisation_energy": 6.69, "electron_affinity": 2.66}, "gap": 4.03}, "one-shot HSE06": {"top": {"ionisation_energy": 7.11, "electron_affinity": 1.87}, "bottom": {"ionisation_energy": 7.45, "electron_affinity": 2.21}, "gap": 5.24}}, "r²SCAN+rVV10_sites": [{"what": "Ba", "depth_under_the_top_layer_A": -0.6, "coordination": 6.0, "bond_A": 2.74, "bader_charge_e": 1.63}, {"what": "O vacancy", "depth_under_the_top_layer_A": 1.41, "distances_to_those_before_A": [2.65]}]}, "in the middle": {"search": "PET-MAD relaxed 674 starts, of which 171 left the phase, and r²SCAN+rVV10 relaxed 3. Of PET-MAD's starts, 19 came from the forms that like dopants or hosts take. The others ended +0.00 and +0.00 eV from this one.", "r²SCAN+rVV10_change_in_the_bonds_far_from_them_A": 0.15, "that_change_in_each_layer_from_the_top_A": [0.28, 0.4, 0.51, 0.29, 0.07, 0.06], "solution_energy_eV_per_Ba": {"r²SCAN+rVV10": 0.462, "r²SCAN": 0.408, "PBEsol": 0.205, "LDA": 0.166, "one-shot HSE06": 0.277, "methods_agree_on_the_sign": "yes"}, "change_from_the_undoped_film_in_the_top's_vacuum_over_the_bottom's_eV": {"r²SCAN+rVV10": 0.32, "r²SCAN": 0.32, "PBEsol": 0.27, "LDA": 0.27}, "the_film's_own_edges_eV": {"r²SCAN+rVV10": {"top": {"ionisation_energy": 5.81, "electron_affinity": 2.04}, "bottom": {"ionisation_energy": 6.41, "electron_affinity": 2.64}, "gap": 3.77}, "one-shot HSE06": {"top": {"ionisation_energy": 6.56, "electron_affinity": 1.59}, "bottom": {"ionisation_energy": 7.16, "electron_affinity": 2.19}, "gap": 4.97}}, "r²SCAN+rVV10_sites": [{"what": "Ba", "depth_under_the_top_layer_A": 5.37, "coordination": 8.6, "bond_A": 2.699, "bader_charge_e": 1.55}, {"what": "O vacancy", "depth_under_the_top_layer_A": 5.87, "distances_to_those_before_A": [1.66]}]}, "in the bottom layer": {"search": "PET-MAD relaxed 1032 starts, of which 0 left the phase, and r²SCAN+rVV10 relaxed 3. Of PET-MAD's starts, 10 came from the forms that like dopants or hosts take. The others ended +0.13 and +0.17 eV from this one.", "r²SCAN+rVV10_change_in_the_bonds_far_from_them_A": 0.02, "that_change_in_each_layer_from_the_top_A": [0.01, 0.01, 0.03, 0.07, 0.24, 0.83], "solution_energy_eV_per_Ba": {"r²SCAN+rVV10": -1.745, "r²SCAN": -1.776, "PBEsol": -1.755, "LDA": -1.826, "one-shot HSE06": -1.832, "methods_agree_on_the_sign": "yes"}, "change_from_the_undoped_film_in_the_top's_vacuum_over_the_bottom's_eV": {"r²SCAN+rVV10": -0.29, "r²SCAN": -0.29, "PBEsol": -0.25, "LDA": -0.25}, "the_film's_own_edges_eV": {"r²SCAN+rVV10": {"top": {"ionisation_energy": 5.54, "electron_affinity": 1.7}, "bottom": {"ionisation_energy": 6.75, "electron_affinity": 2.91}, "gap": 3.84}, "one-shot HSE06": {"top": {"ionisation_energy": 6.3, "electron_affinity": 1.3}, "bottom": {"ionisation_energy": 7.51, "electron_affinity": 2.51}, "gap": 4.99}}, "r²SCAN+rVV10_sites": [{"what": "Ba", "depth_under_the_top_layer_A": 13.43, "coordination": 7.3, "bond_A": 2.784, "bader_charge_e": 1.64}, {"what": "O vacancy", "depth_under_the_top_layer_A": 13.99, "distances_to_those_before_A": [4.18]}]}}, "r²SCAN+rVV10_structure_with_the_dopants_in_the_top_layer": {"cell_A": [[5.062, 0.0, 0.0], [0.0, 10.546, 0.0], [0.0, 0.0, 30.5]], "fractional_positions": {"H": "0.5095 0.3850 0.7709; 0.2226 0.0575 0.7488; 0.6843 0.4553 0.2427; 0.3040 0.1842 0.2291", "O": "0.2736 0.1478 0.7516; 0.5489 0.3699 0.7406; 0.5149 0.6391 0.7393; 0.1900 0.9005 0.7332; 0.0676 0.4371 0.6824; 0.9252 0.6884 0.6784; 0.9177 0.1835 0.6782; 0.4279 0.1185 0.6592; 0.4995 0.8576 0.6587; 0.5362 0.3666 0.6582; 0.4655 0.6086 0.6552; 0.0755 0.8169 0.5963; 0.0741 0.3113 0.5961; 0.9380 0.0602 0.5958; 0.9249 0.5647 0.5949; 0.5394 0.3814 0.5754; 0.4728 0.1291 0.5753; 0.5509 0.8808 0.5744; 0.4601 0.6319 0.5742; 0.0825 0.4357 0.5139; 0.9308 0.1844 0.5126; 0.0865 0.9346 0.5121; 0.9323 0.6842 0.5116; 0.5460 0.3659 0.4926; 0.4646 0.1157 0.4925; 0.4667 0.6176 0.4912; 0.5507 0.8663 0.4910; 0.0826 0.3120 0.4330; 0.9259 0.0602 0.4307; 0.0960 0.8084 0.4302; 0.9216 0.5598 0.4301; 0.5388 0.3814 0.4102; 0.4592 0.1283 0.4097; 0.4646 0.6308 0.4068; 0.5580 0.8797 0.4060; 0.8968 0.1991 0.3545; 0.0897 0.9362 0.3519; 0.0777 0.4419 0.3504; 0.9333 0.6877 0.3503; 0.4316 0.1254 0.3278; 0.5307 0.3674 0.3276; 0.5482 0.8741 0.3199; 0.4684 0.6199 0.3195; 0.8693 0.0564 0.2841; 0.0547 0.3065 0.2722; 0.1167 0.8210 0.2675; 0.9233 0.5710 0.2648; 0.5346 0.3962 0.2439; 0.4250 0.1233 0.2418", "Ba": "0.7153 0.0035 0.7256", "Zr": "0.2796 0.7456 0.7024; 0.7025 0.5150 0.6986; 0.2577 0.2611 0.6970; 0.7388 0.2268 0.6198; 0.7324 0.7339 0.6168; 0.2634 0.4809 0.6155; 0.2931 0.9858 0.6143; 0.2747 0.2645 0.5339; 0.7328 0.5141 0.5337; 0.2730 0.7644 0.5329; 0.7455 0.0148 0.5328; 0.2661 0.4843 0.4518; 0.7350 0.2299 0.4507; 0.7462 0.7334 0.4496; 0.2742 0.9813 0.4495; 0.2584 0.2651 0.3706; 0.7186 0.5107 0.3679; 0.2975 0.7686 0.3658; 0.7360 0.0225 0.3648; 0.8035 0.7347 0.2915; 0.2313 0.9950 0.2875; 0.2323 0.4686 0.2866; 0.7006 0.2334 0.2848"}}, "notes_on_the_results": {"doubts": ["With the host's own atoms put back, the film with the dopants in the top layer relaxes in PET-MAD to 0.30 eV over the undoped film, so its values probably include a lasting rearrangement of the host or its protons.", "With the host's own atoms put back, the film with the dopants in the bottom layer relaxes in PET-MAD to 1.25 eV over the undoped film, so its values probably include a lasting rearrangement of the host or its protons."]}, "run_times": ["a crystal's r²SCAN+rVV10 relaxation in VASP, with steps from PET-MAD, 2 runs (12 atoms): 274 to 1,361 s each on 16 vCPUs (AMD EPYC).", "a search of the faces with the learned potential PET-MAD, 4 runs (36 to 78 atoms): 276 to 700 s each on 16 vCPUs (AMD EPYC, Intel Xeon).", "a film's r²SCAN+rVV10 relaxation in VASP, with steps from PET-MAD, 14 runs (77 to 78 atoms): 842 to 2,196 s each on 16 vCPUs (AMD EPYC, Intel Xeon).", "a search of the dopants' sites with the learned potential PET-MAD, 16 runs (77 atoms): 248 to 1,970 s each on 32 vCPUs (AMD EPYC, Intel Xeon).", "a search of the dopants' sites with the learned potential PET-MAD, 10 runs (77 atoms): 32 to 185 s each on 8 vCPUs (AMD EPYC, Intel Xeon).", "a film's single points in VASP, in r²SCAN+rVV10, r²SCAN, PBEsol and the LDA, with Bader's charges by critic2, 4 runs (77 to 78 atoms): 2,191 to 3,666 s each on 16 vCPUs (AMD EPYC).", "a film's one-shot HSE06 single point in VASP, after one in r²SCAN+rVV10, 4 runs (77 to 78 atoms): 699 to 992 s each on 32 vCPUs (AMD EPYC, Intel Xeon).", "a crystal's single points in VASP, in r²SCAN+rVV10, r²SCAN, PBEsol and the LDA, with Bader's charges by critic2, 2 runs (2 to 24 atoms): 71 to 511 s each on 8 vCPUs (AMD EPYC).", "a crystal's one-shot HSE06 single point in VASP, after one in r²SCAN+rVV10 (24 atoms): 177 s on 16 vCPUs (AMD EPYC).", "a crystal's r²SCAN+rVV10 relaxation in VASP, with steps from PET-MAD (2 atoms): 98 s on 8 vCPUs (AMD EPYC).", "a crystal's one-shot HSE06 single point in VASP, after one in r²SCAN+rVV10, 2 runs (2 to 12 atoms): 39 to 197 s each on 8 vCPUs (AMD EPYC).", "a crystal's single points in VASP, in r²SCAN+rVV10, r²SCAN, PBEsol and the LDA, with Bader's charges by critic2 (12 atoms): 179 s on 16 vCPUs (AMD EPYC)."]}